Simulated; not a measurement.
{"formula": "Sr2NiPt4Ga3", "space_group": "P-4m2", "property": "electric field gradients and quadrupole couplings", "method": {"name": "r²SCAN", "program": "our DFT code", "known_error": "These runs use our DFT code's usual PAW data, as the ground state did."}, "notes": ["The gradients are for atoms at rest. Vzz is the tensor's principal value of largest size. A coupling is the size of eQVzz/h, for the isotope's tabulated quadrupole moment Q (Stone, IAEA, INDC(NDS)-0833, 2021). A site's number counts its element's sites in the structure's order.", "Spin–orbit coupling is left out, which can move the gradients at and beside Pt. In our tests it moved some heavy elements' by next to nothing, and Bi's in Bi₂Se₃ by over half.", "The gradients are those of the magnetic state, whose order, uneven filling of the orbitals or slight distortion can give a site a gradient or an asymmetry that the structure's symmetry forbids. Where it makes a site's atoms differ, the largest is given. An NQR line leaves out the hyperfine field of that order, which would split it."], "caution": "Some of these results are doubtful; see the notes after them.", "values": {"sites": {"Sr": {"Vzz_1e21_V_per_m2": 2.29, "asymmetry": 0.14, "isotope": "87Sr", "quadrupole_coupling_size_MHz": 16.9, "highest_NQR_line_MHz": 2.81}, "Ni": {"Vzz_1e21_V_per_m2": -0.31, "asymmetry": 0.0, "isotope": "61Ni", "quadrupole_coupling_size_MHz": 1.2, "highest_NQR_line_MHz": 0.598}, "Pt1": {"Vzz_1e21_V_per_m2": 9.17, "asymmetry": 0.0, "Vzz_axis": "along c"}, "Pt2": {"Vzz_1e21_V_per_m2": 11.2, "asymmetry": 0.0, "Vzz_axis": "along c"}, "Pt3": {"Vzz_1e21_V_per_m2": -15.3, "asymmetry": 0.22, "Vzz_axis": "along c (towards a neighbouring Ga)"}, "Ga1": {"Vzz_1e21_V_per_m2": -1.23, "asymmetry": 0.0, "isotope": "69Ga", "quadrupole_coupling_size_MHz": 5.08, "highest_NQR_line_MHz": 2.54}, "Ga2": {"Vzz_1e21_V_per_m2": -6.24, "asymmetry": 0.03, "isotope": "69Ga", "quadrupole_coupling_size_MHz": 25.8, "highest_NQR_line_MHz": 12.9}}}, "structure": {"cell": {"a": 4.214, "c": 10.698}, "sites": [["Sr", "2g", 0, 0.5, 0.2425], ["Ni", "1a", 0, 0, 0], ["Pt", "1c", 0.5, 0.5, 0.5], ["Pt", "1d", 0, 0, 0.5], ["Pt", "2g", 0, 0.5, 0.8677], ["Ga", "1b", 0.5, 0.5, 0], ["Ga", "2g", 0, 0.5, 0.6335]], "relaxed_in": "r²SCAN", "starting_structure": "a calculated one from the Alexandria database"}, "ground_state": {"method": "r²SCAN", "program": "our DFT code", "energy_above_hull_meV_per_atom": 54, "magnetic_order": "ferromagnetic", "kind_of_order_is_decided_in_this_method": false}, "notes_on_the_results": {"notes": ["By Löwdin's projections in our DFT code, Pt1's d orbitals hold 8.99 electrons, and dxy + dx²−y² − (dxz + dyz)/2 − dz² is −0.08, with z along the axis of Vzz; Pt2's d orbitals hold 9.01 electrons, and dxy + dx²−y² − (dxz + dyz)/2 − dz² is −0.10, with z along the axis of Vzz; Pt3's d orbitals hold 9.07 electrons, and dxy + dx²−y² − (dxz + dyz)/2 − dz² is +0.06, with z along the axis of Vzz. These counts move charge from anions to cations, so they compare only between sites with like neighbours, and to about 0.03 electron. A positive imbalance makes Vzz more positive, but uneven p orbitals, which aren't counted, often outweigh it.", "The gradient at Pt1, Pt2 and Pt3 is what is left of large parts that cancel.", "The gradient at Ni is less sure than the known error says. In our repeats of gradients over 0.3 × 10²¹ V/m² that passed our other checks, our DFT code's and VASP's sizes differed by over a quarter at 17 of 48 sites of Ni, against 4% of the sites of most other elements.", "At Sr, Ni, Ga1 and Ga2, a coarser mesh of k-points may change the gradient by up to a quarter, or by 0.04 × 10²¹ V/m² where it is small.", "We haven't compared a gradient at Pt1, Pt2 and Pt3 with measurement, so the known error doesn't cover it.", "The remaining notes are on the crystal's structure and ground state.", "The magnetic order is undecided, since the lowest states are too close to rank with confidence. DFT often gives a metal weak moments that the real one lacks, so this one's may not be real."]}, "run_times": {"this_property": ["Our DFT code, r²SCAN single point with electric field gradients (10 atoms, 2,000 k-points, spin-polarised): 10 min on 16 vCPUs (Intel Xeon).", "Our DFT code, r²SCAN single point with electric field gradients on a coarser k-mesh as a check (10 atoms, 968 k-points, spin-polarised): 3.1 min on 4 vCPUs (Intel Xeon).", "Our DFT code, r²SCAN single point (10 atoms, 576 k-points, spin-polarised): 74 s on 16 vCPUs (AMD EPYC).", "Together these used 3.3 vCPU-hours."]}}